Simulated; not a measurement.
{"formula": "Ba2SrFe2O6", "space_group": "I4/mmm", "property": "relaxed structure and formation energy", "method": {"name": "r²SCAN+U (U = 2.5 eV on Fe)", "program": "dft", "known_error": "On oxides and halides with a U in our tests, it missed measured formation enthalpies by 0.03 eV per atom and volumes by 1% on average. Its competing phases and elements may have used any of our builds. Put on one zero, their energies agreed within 0.13 meV per atom in nine of ten, but about one magnetic run in fifty ended in another state."}, "notes": ["A learned potential took the relaxation's first steps, and DFT finished it. No distortion of lower symmetry was looked for, except any that an order of spins or orbitals brings, so the crystal may be unstable against one.", "The hull is built from a list of measured and predicted phases of these elements, in the same method. Most of those were relaxed by a learned potential and then loosely by DFT, which in a few left the potential's cell as it was.", "The energies of the metals with a U, and of O₂, F₂ and Cl₂, each have a shift that is fitted to measured formation enthalpies.", "A label such as O1 counts that element's sites, in the structure's order.", "The formation energy is relative to bcc Ba, fcc Sr (ferromagnetic in r²SCAN, unlike the real metal; the moments lower that metal by about 8 meV per Sr atom), Fe's fitted energy and O₂'s fitted energy.", "Our list of phases has no other structure of this formula, so none was compared.", "Its gap is called direct or indirect in the zone of the magnetic cell, which is twice as large as the crystal's primitive cell and folds its bands.", "In our tests on oxides, the gap in r²SCAN with a U missed measured ones by 0.5 eV on average, and was about as often too wide as too narrow.", "r²SCAN+U can choose the wrong magnetic order, or give one to a crystal that really has none."], "values": {"formation_energy_eV_per_atom": -2.509, "energy_above_hull_meV_per_atom": 0, "band_gap_eV": 2.35, "gap_is_direct": false, "least_direct_gap_eV": 2.41, "density_g_per_cm3": 5.78, "volume_Å3_per_atom": 14.9, "magnetic_order": "antiferromagnetic", "kind_of_order_is_decided_in_this_method": true, "net_moment_μB_per_formula_unit": 0.0, "dimensions_of_bonding": 3, "is_polar": false, "nearest_neighbours_Å": {"Fe–O": 1.91, "Sr–O": 2.59, "Ba–O": 2.74}, "neighbours": {"Ba": "9 O (1 at 2.74, 4 at 2.82 and 4 at 2.85 Å)", "Sr": "8 O at 2.59 Å [SrO₈ cube]", "Fe": "5 O (1 at 1.91 and 4 at 2.02 Å) [FeO₅ square pyramid]", "O1": "1 Fe at 1.91 Å and 5 Ba (1 at 2.74 and 4 at 2.82 Å)", "O2": "2 Fe at 2.02 Å (160° apart), 2 Sr at 2.59 Å and 2 Ba at 2.85 Å"}, "shortest_distances_of_other_pairs_Å": {"Ba–Fe": 3.28, "Sr–Fe": 3.46, "Ba–Sr": 3.72, "Ba–Ba": 3.97, "Sr–Sr": 3.97, "Fe–Fe": 3.97}, "lowest_mixture_of_other_formulas": [{"formula": "Ba3Fe2O6", "space_group": "I4/mmm", "share_of_atoms": 0.667, "formation_energy_eV_per_atom": -2.464, "structure_is_by_analogy": true}, {"formula": "Sr3Fe2O6", "space_group": "I4/mmm", "share_of_atoms": 0.333, "formation_energy_eV_per_atom": -2.55, "structure_is_from": "the Materials Project"}], "energy_above_that_mixture_meV_per_atom": -17}, "structure": {"cell": {"a": 3.971, "c": 20.779}, "sites": [["Ba", "4e", 0, 0, 0.1789], ["Sr", "2a", 0, 0, 0], ["Fe", "4e", 0, 0, 0.4026], ["O", "4e", 0, 0, 0.3109], ["O", "8g", 0, 0.5, 0.0803]], "relaxed_in": "r²SCAN+U (U = 2.5 eV on Fe)", "before_relaxation": {"source": "a calculated one from the Open Quantum Materials Database", "space_group": "I4/mmm", "cell": {"a": 3.991, "c": 20.679}, "sites": [["Ba", "4e", 0, 0, 0.1788], ["Sr", "2a", 0, 0, 0], ["Fe", "4e", 0, 0, 0.4025], ["O", "4e", 0, 0, 0.3103], ["O", "8g", 0, 0.5, 0.0802]]}}, "notes_on_the_results": {"notes": ["Through its 9 O, Ba shares faces with 4 Ba, 1 Sr and 4 Fe, edges with 4 Ba, and corners with 4 Ba, 4 Sr and 1 Fe. Through its 8 O, Sr shares faces with 2 Ba, edges with 4 Sr and 8 Fe, and corners with 8 Ba. Through its 5 O, Fe shares faces with 4 Ba, edges with 4 Sr, and corners with 1 Ba and 4 Fe (Fe–O–Fe 160°).", "The relaxed crystal is itself among the listed phases, one from OQMD.", "Occupations of the d shells' natural orbitals, out of 1 for each spin, with U = 2.5 eV on Fe: Fe, majority 1.00 × 3, 0.99, 0.98 and minority 0.28, 0.25, 0.15 × 2, 0.11."]}, "run_times": {"relaxation_and_ground_state": ["The learned potential PET-OMat, first guess at the structure, which DFT may not use (11 atoms): 7 s on 4 vCPUs (Intel Xeon).", "r²SCAN+U single point, 11 runs (spin-polarised): from 11 s (11 atoms, 64 k-points) to 27 s (11 atoms, 392 k-points) on 4 vCPUs (AMD EPYC), summing to 3.0 min.", "r²SCAN+U single point, 5 runs (22 atoms, spin-polarised): from 8 s (64 k-points, light settings) to 18 s (128 k-points) on 16 vCPUs (AMD EPYC), summing to 61 s.", "r²SCAN+U search for the lowest filling of the orbitals (11 atoms, 25 k-points, spin-polarised, light settings): 18 s on 4 vCPUs (AMD EPYC).", "r²SCAN+U relaxation, 2 runs (spin-polarised, 5 steps): 11 s (11 atoms, 100 k-points) and 15 s (22 atoms, 32 k-points) on 16 vCPUs (AMD EPYC).", "r²SCAN+U single point (11 atoms, 100 k-points, light settings): 9 s on 4 vCPUs (AMD EPYC).", "r²SCAN+U single point with band energies, 2 runs (22 atoms, 128 k-points, spin-polarised): 28 s (bands at 32 k-points) and 36 s (bands at 56 k-points) on 16 vCPUs (AMD EPYC).", "Together these used 54 vCPU-minutes."]}}